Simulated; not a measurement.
{"material": "amorphous SiO₂/largely crystalline HfO₂ with an oxide layer of 50% Ag and 50% Y, at 10.9×10¹⁴ cations/cm²", "family": "thinner and thicker dipole layers between amorphous silica and largely crystalline hafnia", "design": {"dopant": "Ag", "codopant": "Y", "share": 50, "cations": 12}, "added_cations_1e14_per_cm2": {"Ag": 5.44, "Y": 5.44}, "method": "Learned potentials made this structure. NEP89 quenched the two films, and PET-MAD relaxed them, and then, with every mass set to 25 u, melted the middle of the stack at 5000 K, held it at 3200 K for 4.5 ps, cooled it to 1400 K in 9 ps and then to 100 K, and relaxed it. r²SCAN at 500 eV (PAW, Γ point, dipole correction) then relaxed it for up to 12 steps, towards 0.12 eV/Å. Atoms tagged 0 stayed where the potentials put them, and those tagged 2 moved as one body. The undoped stacks' and crystalline oxides' values were calculated beforehand in the DFT code, with the same PAW files. A threshold shift is the vacuum step of a blank, which is the same stack with a layer of HfO₂, less this stack's. The blank's layer has as many cations as this one. What HSE06 adds to the blank is taken from a blank with eight. No cell was tested for whether bonds still join the silica to the hafnia.", "check_against_measurements": "At this dose the method failed its check. With La, Al and Y, mean shifts from the blank were 0.37 V off, where predicting no shift gives 0.29, though the three came out in the measured order. From the stack with no layer, which wasn't the check's zero, they were 0.20 V off. The measured values were interpolated or scaled from other doses, and the other elements and quantities are unchecked at this one. No measured shift was compared for Ag. Measured with Y alone, in other stacks: −0.14 V for 0.1 nm of its oxide, and −0.22 V for 0.7 nm (Zheng et al., IEEE Transactions on Electron Devices, 2022).", "limits": "There is no silicon channel, gate metal or fixed charge, and the layer was put at the interface by hand. The potentials have no explicit long-range electrostatics. PET-MAD's energies favour large dipoles more than r²SCAN's do, so it probably exaggerates differences between layers. The slab's free faces can set its gap. The melt's height is fixed by an assumed volume for each oxide, which the added thickness mostly repeats.", "note": "This is one small glass. Its step scatters from glass to glass by 0.6 to 1.2 V, depending on the layer, so only the mean of many is a prediction. A state's shares are as the DFT code divides it among the atoms, and another division would give other shares.", "zero_of_the_shifts": "The blank only adds HfO₂ to HfO₂, which should shift nothing, yet its vacuum step lies 0.41 ± 0.05 V from that of the stack with no layer, for an unknown cause. So the zero of these shifts is unsure by about that much, and those from the blank were mostly more negative than the measured ones.", "threshold_shift_of_all_cells_V": {"mean": -1.019, "standard_error": 0.088, "cells": 117, "mean_from_the_stack_with_no_layer": -0.579}, "r2SCAN": {"vacuum_step_hafnia_less_silica_eV": -0.785, "slab_gap_eV": 2.107, "highest_filled_state_shares": {"O": 0.42, "Si": 0.0, "Hf": 0.03, "Ag": 0.55, "Y": 0.0}, "lowest_empty_state_shares": {"O": 0.37, "Si": 0.02, "Hf": 0.04, "Ag": 0.56, "Y": 0.01}, "threshold_shift_V": -0.569, "largest_force_left_eV_per_angstrom": 0.478, "dopants": {"Ag": {"effective_coordination_number": 2.81, "oxygen_bond_angstrom": 2.285, "share_of_its_oxygens_on_Si": 0.62, "share_of_its_oxygens_on_Hf": 0.5}, "Y": {"effective_coordination_number": 5.41, "oxygen_bond_angstrom": 2.263, "share_of_its_oxygens_on_Si": 0.59, "share_of_its_oxygens_on_Hf": 0.48}}, "Si_O_Si_bridges": 40, "oxygens_on_one_Si": 16, "O_O_bonds": 0}, "structure_from_the_learned_potentials": {"cell_angstrom": [10.5, 10.5, 30.0], "elements": "O O O O Si Si O Si Si Si Si O O Si O O O O Si O O O Si O O O Si Si O Si Si Si Si O O O O Si O O O Si O Si O O O O Si O O O O O O Si Si O Si O O O O O Si O O O O Si O O Hf O O O O O O O O O O O O O O Hf O Hf O Hf O O Hf O O O O O Hf Hf O Hf O O O O O Hf O Hf Hf Hf O Hf O Hf O Hf O O O O O O Hf Hf Hf O Hf O O O Hf Hf Hf O O O O Hf Hf O Ag O O O Y Ag Ag O Ag Y Y Y O O Ag O O O O Y O Ag Y O", "tags": "111001101011111101001001001001000101011101111011100000110100111010100101112111121122211222112212121121212222222112221212121211122212112121121112111111111111111111111111", "positions_angstrom": [[1.666, 2.825, 9.798], [9.478, 5.818, 16.191], [0.092, 3.727, 13.773], [1.158, 9.436, 7.291], [10.282, 9.322, 8.097], [7.762, 7.203, 11.386], [1.26, 1.816, 12.254], [3.871, 9.848, 6.605], [0.073, 2.21, 13.333], [7.702, 5.45, 6.557], [3.791, 0.232, 9.498], [6.944, 8.557, 10.974], [1.504, 5.001, 11.278], [1.55, 0.1, 15.05], [6.202, 10.132, 12.912], [9.12, 1.833, 12.557], [6.388, 6.367, 6.357], [9.469, 9.498, 12.196], [8.786, 3.986, 8.95], [4.925, 8.612, 6.435], [10.222, 4.59, 9.323], [4.45, 1.598, 8.927], [5.206, 7.167, 7.118], [10.149, 1.293, 10.256], [5.641, 7.363, 8.683], [8.546, 9.056, 5.517], [6.378, 10.037, 11.286], [4.771, 2.083, 7.413], [7.656, 3.997, 5.822], [1.255, 4.404, 9.828], [1.164, 9.407, 5.679], [3.706, 4.853, 8.013], [9.131, 0.048, 5.92], [4.903, 4.893, 9.145], [3.899, 6.18, 7.078], [8.251, 3.177, 10.323], [9.299, 10.493, 7.55], [8.735, 1.698, 10.956], [5.692, 2.544, 15.158], [1.038, 9.883, 16.416], [9.624, 7.906, 7.637], [10.204, 8.559, 11.115], [4.913, 10.187, 10.564], [7.322, 2.761, 15.27], [3.905, 3.685, 13.568], [0.422, 7.996, 5.271], [2.392, 0.443, 10.324], [7.898, 6.864, 12.95], [5.45, 6.258, 9.889], [3.931, 3.467, 7.182], [6.352, 2.299, 7.281], [4.395, 0.877, 6.37], [0.125, 0.099, 5.214], [2.744, 9.601, 5.42], [7.453, 0.7, 10.813], [1.228, 1.543, 10.646], [9.46, 7.758, 6.001], [9.249, 7.281, 10.745], [7.792, 2.586, 6.628], [8.871, 6.288, 5.781], [1.676, 9.529, 13.839], [7.756, 3.933, 14.242], [4.475, 6.55, 11.114], [8.246, 1.367, 5.638], [4.49, 3.673, 15.074], [8.867, 2.793, 7.839], [0.28, 1.095, 14.557], [2.251, 5.004, 8.712], [7.91, 5.144, 8.162], [1.462, 7.992, 13.395], [3.472, 9.816, 8.193], [0.047, 9.262, 9.684], [4.387, 4.306, 20.61], [2.898, 7.253, 13.582], [1.359, 9.614, 24.784], [0.267, 2.634, 20.453], [3.003, 9.634, 21.164], [0.278, 6.162, 20.802], [3.02, 6.143, 21.031], [6.601, 6.115, 24.786], [8.342, 0.568, 18.921], [8.26, 7.8, 19.07], [1.673, 7.863, 22.967], [9.416, 9.618, 24.734], [9.413, 6.123, 24.741], [0.416, 4.693, 18.753], [3.052, 2.663, 21.154], [5.454, 0.866, 24.355], [4.204, 4.373, 22.774], [8.046, 6.119, 23.264], [5.489, 9.798, 20.603], [6.948, 6.152, 19.554], [4.203, 0.866, 22.769], [6.929, 4.368, 22.971], [9.619, 7.883, 20.632], [6.928, 0.867, 22.97], [5.55, 6.056, 20.999], [4.159, 6.126, 24.732], [5.002, 5.165, 15.532], [0.281, 9.594, 20.921], [5.457, 4.367, 24.358], [4.256, 0.998, 20.671], [6.927, 7.868, 22.973], [9.631, 4.306, 20.674], [1.676, 0.866, 22.966], [9.456, 0.867, 22.78], [9.415, 2.617, 24.735], [6.602, 9.618, 24.786], [1.674, 4.37, 22.961], [2.791, 9.615, 23.25], [4.16, 9.618, 24.724], [1.714, 9.649, 19.527], [4.421, 7.902, 20.672], [0.211, 0.865, 24.361], [9.455, 4.37, 22.781], [5.453, 7.867, 24.359], [8.39, 2.616, 21.158], [0.212, 4.366, 24.362], [5.511, 4.931, 18.681], [0.209, 7.864, 24.365], [8.338, 4.624, 19.074], [1.358, 6.112, 24.785], [8.24, 9.584, 21.08], [1.358, 2.619, 24.778], [0.496, 7.938, 18.832], [3.004, 8.006, 19.238], [1.756, 6.215, 19.367], [2.794, 6.117, 23.253], [8.044, 9.617, 23.263], [4.161, 2.618, 24.723], [4.034, 5.092, 17.315], [6.602, 2.617, 24.782], [7.758, 3.225, 16.774], [0.022, 2.638, 17.112], [8.046, 2.617, 23.261], [9.422, 4.259, 17.398], [2.793, 2.619, 23.248], [0.386, 0.578, 18.864], [6.038, 10.3, 17.704], [9.456, 7.864, 22.78], [8.261, 6.155, 21.152], [6.955, 9.497, 19.236], [9.534, 0.902, 20.579], [4.203, 7.866, 22.771], [4.512, 8.761, 13.437], [5.74, 7.748, 19.076], [8.025, 1.305, 15.135], [2.517, 6.382, 17.29], [9.482, 0.702, 16.981], [6.51, 2.163, 18.43], [4.546, 0.334, 16.441], [6.937, 5.992, 10.595], [3.935, 1.224, 13.156], [8.305, 10.002, 13.937], [9.356, 5.504, 14.014], [3.208, 5.449, 12.414], [5.424, 2.589, 20.293], [3.003, 4.409, 19.06], [3.658, 8.36, 16.97], [3.022, 0.754, 19.091], [2.957, 0.846, 15.182], [8.961, 9.25, 15.866], [0.344, 7.263, 14.324], [1.6, 2.553, 18.739], [1.072, 7.985, 11.81], [7.028, 4.289, 12.206], [10.432, 7.849, 16.529], [3.498, 3.392, 16.386]]}, "structure_after_r2SCAN": {"cell_angstrom": [10.5, 10.5, 30.0], "elements": "O O O O Si Si O Si Si Si Si O O Si O O O O Si O O O Si O O O Si Si O Si Si Si Si O O O O Si O O O Si O Si O O O O Si O O O O O O Si Si O Si O O O O O Si O O O O Si O O Hf O O O O O O O O O O O O O O Hf O Hf O Hf O O Hf O O O O O Hf Hf O Hf O O O O O Hf O Hf Hf Hf O Hf O Hf O Hf O O O O O O Hf Hf Hf O Hf O O O Hf Hf Hf O O O O Hf Hf O Ag O O O Y Ag Ag O Ag Y Y Y O O Ag O O O O Y O Ag Y O", "tags": "111001101011111101001001001001000101011101111011100000110100111010100101112111121122211222112212121121212222222112221212121211122212112121121112111111111111111111111111", "positions_angstrom": [[1.658, 2.976, 10.051], [9.015, 6.279, 15.856], [-0.136, 3.854, 13.516], [1.158, 9.436, 7.291], [10.282, 9.322, 8.097], [7.693, 7.335, 11.32], [1.069, 1.69, 12.29], [3.871, 9.848, 6.605], [-0.105, 2.304, 13.274], [7.702, 5.45, 6.557], [3.717, 0.265, 9.483], [6.889, 8.656, 10.807], [1.494, 5.346, 11.257], [1.255, 0.363, 15.195], [6.143, 10.222, 12.82], [8.964, 1.857, 12.489], [6.388, 6.367, 6.357], [9.327, 9.667, 12.08], [8.786, 3.986, 8.95], [4.925, 8.612, 6.435], [10.207, 4.599, 9.367], [4.45, 1.598, 8.927], [5.206, 7.167, 7.118], [10.071, 1.398, 10.179], [5.641, 7.363, 8.683], [8.546, 9.056, 5.517], [6.287, 10.094, 11.21], [4.771, 2.083, 7.413], [7.656, 3.997, 5.822], [1.254, 4.549, 9.905], [1.164, 9.407, 5.679], [3.706, 4.853, 8.013], [9.131, 0.048, 5.92], [4.918, 4.897, 9.128], [3.899, 6.18, 7.078], [8.165, 3.22, 10.288], [9.299, 10.493, 7.55], [8.636, 1.73, 10.877], [5.23, 2.941, 14.998], [0.962, 10.283, 16.682], [9.624, 7.906, 7.637], [10.14, 8.708, 11.104], [4.779, 10.222, 10.592], [6.859, 3.095, 15.038], [3.339, 3.56, 13.295], [0.422, 7.996, 5.271], [2.3, 0.533, 10.258], [7.701, 7.078, 12.892], [5.445, 6.264, 9.882], [3.931, 3.467, 7.182], [6.352, 2.299, 7.281], [4.395, 0.877, 6.37], [0.125, 0.099, 5.214], [2.744, 9.601, 5.42], [7.334, 0.772, 10.692], [1.131, 1.604, 10.66], [9.46, 7.758, 6.001], [9.248, 7.363, 10.815], [7.792, 2.586, 6.628], [8.871, 6.288, 5.781], [1.08, 9.526, 14.264], [7.389, 4.265, 14.069], [4.494, 6.528, 11.122], [8.246, 1.367, 5.638], [3.842, 3.798, 14.811], [8.867, 2.793, 7.839], [0.006, 1.345, 14.632], [2.251, 5.004, 8.712], [7.91, 5.144, 8.162], [1.344, 8.175, 13.375], [3.472, 9.816, 8.193], [0.007, 9.347, 9.666], [3.64, 4.951, 20.278], [2.87, 7.687, 13.536], [0.613, 10.255, 24.392], [-0.429, 3.285, 20.155], [2.305, 10.264, 20.726], [-0.413, 6.772, 20.48], [2.3, 6.764, 20.681], [5.855, 6.757, 24.394], [7.684, 1.269, 18.695], [7.585, 8.422, 18.718], [0.927, 8.505, 22.575], [8.67, 10.26, 24.342], [8.667, 6.764, 24.349], [-0.254, 5.269, 18.459], [2.304, 3.309, 20.743], [4.708, 1.508, 23.963], [3.458, 5.015, 22.382], [7.3, 6.761, 22.872], [4.796, 10.5, 20.138], [6.257, 6.8, 19.088], [3.457, 1.508, 22.377], [6.183, 5.01, 22.579], [8.953, 8.49, 20.265], [6.182, 1.509, 22.578], [4.822, 6.649, 20.498], [3.413, 6.767, 24.34], [4.038, 5.452, 14.854], [-0.389, 10.178, 20.449], [4.712, 5.009, 23.966], [3.54, 1.628, 20.286], [6.182, 8.509, 22.581], [8.881, 4.939, 20.312], [0.931, 1.508, 22.574], [8.71, 1.509, 22.388], [8.669, 3.259, 24.343], [5.856, 10.259, 24.394], [0.928, 5.011, 22.569], [2.045, 10.257, 22.858], [3.414, 10.26, 24.332], [1.036, 10.264, 18.974], [3.716, 8.579, 20.273], [-0.535, 1.507, 23.969], [8.709, 5.011, 22.389], [4.707, 8.508, 23.967], [7.664, 3.269, 20.774], [-0.534, 5.008, 23.97], [4.888, 5.751, 17.937], [-0.537, 8.506, 23.973], [7.637, 5.262, 18.666], [0.612, 6.754, 24.393], [7.548, 10.183, 20.722], [0.612, 3.261, 24.386], [-0.176, 8.437, 18.466], [2.342, 8.564, 18.831], [1.054, 6.809, 19.042], [2.048, 6.759, 22.861], [7.298, 10.259, 22.871], [3.415, 3.26, 24.331], [3.281, 5.603, 16.819], [5.856, 3.259, 24.39], [7.3, 3.464, 16.568], [-0.538, 3.215, 16.791], [7.3, 3.259, 22.869], [8.818, 4.791, 17.087], [2.047, 3.26, 22.856], [-0.281, 1.269, 18.557], [5.998, 10.811, 17.088], [8.71, 8.506, 22.388], [7.523, 6.767, 20.755], [6.379, 10.116, 18.913], [8.913, 1.552, 20.262], [3.457, 8.507, 22.379], [4.441, 9.168, 13.804], [5.066, 8.458, 18.706], [7.548, 1.656, 14.815], [1.784, 6.952, 16.829], [8.774, 1.291, 16.765], [5.81, 2.736, 18.152], [4.388, 0.619, 15.981], [6.959, 6.072, 10.528], [3.623, 1.312, 12.796], [8.179, 10.342, 13.771], [9.174, 5.679, 13.747], [3.161, 5.71, 12.554], [4.676, 3.279, 19.882], [2.378, 5.073, 18.64], [3.391, 8.751, 16.699], [2.38, 1.381, 18.682], [2.68, 1.06, 14.933], [8.858, 9.747, 15.688], [0.288, 7.161, 14.057], [0.964, 3.171, 18.46], [1.076, 8.374, 11.79], [6.771, 4.285, 12.005], [10.275, 8.19, 16.154], [2.952, 3.677, 16.19]]}, "run_times": ["melt and quench of 2 cells with the learned potential PET-MAD, 64 runs (168 atoms): 2,908 to 5,626 s each on 4 vCPUs (AMD EPYC, Intel Xeon).", "r²SCAN relaxation, 120 runs (168 atoms): 112 to 866 s each on 16 vCPUs (AMD EPYC, Intel Xeon).", "HSE06 single point, 4 runs (168 atoms): 666 to 1,757 s each on 16 vCPUs (AMD EPYC, Intel Xeon)."]}